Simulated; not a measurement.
{"formula": "Hf3Pd4Sb4", "space_group": "I-42m", "property": "electronic permittivity and Born charges", "method": {"name": "HSE06 perturbation theory, with the ions held, on the structure from r²SCAN", "program": "dft", "known_error": "In our tests of HSE06 on 19 crystals without moments, the electronic permittivity was typically 2% from the measured one, and at worst 35% too low."}, "notes": ["The structure's stability wasn't tested in HSE06.", "The values leave out spin–orbit coupling."], "caution": "Some of these results are doubtful; see the notes after them.", "values": {"electronic_permittivity": null, "refractive_index": null, "principal_refractive_indices": null, "birefringence": null, "reflectance_below_the_gap": null, "electronic_polarisability_Å3_per_formula_unit": null, "electronic_permittivity_tensor": null, "born_charges_e": null}, "structure": {"cell": {"a": 6.326, "c": 12.442}, "sites": [["Hf", "2a", 0, 0, 0], ["Hf", "4d", 0, 0.5, 0.25], ["Pd", "8i", 0.2393, 0.2393, 0.1292], ["Sb", "4c", 0, 0.5, 0], ["Sb", "4e", 0, 0, 0.2608]], "relaxed_in": "r²SCAN", "starting_structure": "a calculated one from the Open Quantum Materials Database"}, "ground_state": {"method": "r²SCAN", "program": "dft", "energy_above_hull_meV_per_atom": 0, "magnetic_order": "none"}, "notes_on_the_results": {"notes": ["Those differ slightly, which adds to the error of any difference between the runs, and can by itself fail a check.", "The numbers that follow are only as calculated, and are too unsure to count as results. The response to a field didn't converge with the k-points of our usual mesh, and no finer one was run.", "Electronic permittivity ε∞, with the ions held: 14.84 in the plane of a and b and 14.52 along c, with a mean of 14.73. Well below the gap and above the vibrations, the mean gives a refractive index of 3.838, and the birefringence is 0.042, with the lower index for a field along c.", "Born charges in e, as means over directions: Hf1 +3.08 (principal values +2.36, +3.44 and +3.44), Hf2 +3.01, Pd −2.68, Sb1 +0.14 (principal values −0.25, −0.21 and +0.88), Sb2 +0.67 (principal values +0.34, +0.62 and +1.06).", "Where the gap without exact exchange is narrow or closed, as it is here, HSE06's electronic permittivity can be far off.", "The remaining notes are on the crystal's structure and ground state.", "Without spin–orbit coupling, a narrow gap in r²SCAN of a compound of Sb, Te, Hg or Tl can be too wide as well as too narrow."]}, "run_times": {"this_property": ["HSE06 single point (11 atoms, 32 k-points): 37 s on 16 vCPUs (AMD EPYC).", "HSE06 DFPT permittivity and Born charges with their ground state (11 atoms, 32 k-points): 21 min on 16 vCPUs (AMD EPYC).", "r²SCAN DFPT permittivity and Born charges with their ground state (11 atoms, 32 k-points): 7.0 min on 4 vCPUs (Intel Xeon).", "r²SCAN DFPT permittivity and Born charges with their ground state (11 atoms, 5×5×5 k-mesh, further k-points of its own for the field's response): 52 s on 16 vCPUs (AMD EPYC).", "Together these used 6.4 vCPU-hours."]}}